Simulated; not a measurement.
{"formula": "LiGeTaO5", "space_group": "C2/c", "property": "large polarons", "method": {"name": "r²SCAN, by Fröhlich's model and Feynman's solution of it, from the band masses, the Born charges and the vibrations at Γ", "program": "dft", "known_error": "In our tests on six simple semiconductors and halides, the electrons' coupling lay within 20% of the value that follows from measurements in five (listed by Devreese, arXiv:cond-mat/0004497) and was half of it in CuCl (whose measured phonon we took from memory), and holes, edges of d or f bands and compounds of Pb, Bi or Po weren't tested."}, "notes": ["Spin–orbit coupling is left out. Where an edge is made of the levels of Ta, other than s levels, it can change that carrier's mass severalfold, and the other values change with the mass.", "Masses are in electron masses, at the polar phonons' energy from each band edge, and α is the Fröhlich coupling. The model leaves out short-range forces, which can trap a carrier whatever its α.", "Here k is in the reciprocal vectors of the cell that is given.", "The remaining notes are on the crystal's structure and ground state.", "In a wide-gap oxide of Ti, V, Nb, Ta, Mo or W, the gap in r²SCAN is typically 0 to 15% below the measured edge of absorption, by our tests."], "caution": "Some of these results are doubtful; see the notes after them.", "structure": {"cell": {"a": 7.599, "b": 8.104, "c": 7.492, "beta": 119.58}, "sites": [["Li", "4e", 0, 0.3078, 0.25], ["Ge", "4e", 0, 0.6388, 0.25], ["Ta", "4a", 0, 0, 0], ["O", "4e", 0, 0.0675, 0.25], ["O", "8f", -0.0013, 0.2381, 0.558], ["O", "8f", 0.1985, 0.4962, 0.3489]], "relaxed_in": "r²SCAN", "starting_structure": "a measured one from the Crystallography Open Database"}, "values": {"electron_frohlich_coupling": null, "electron_polaron_binding_meV": null, "electron_polaron_mass_m_e": null, "hole_frohlich_coupling": null, "hole_polaron_binding_meV": null, "hole_polaron_mass_m_e": null, "mean_longitudinal_polar_phonon_meV": null}, "ground_state": {"method": "r²SCAN", "program": "dft", "energy_above_hull_meV_per_atom": 8, "magnetic_order": "none"}, "notes_on_the_results": {"notes": ["A vibration at Γ is imaginary, at 134i cm⁻¹, so the crystal would distort. That vibration's kinetic energy is 70% Li, 13% O and 11% Ta.", "ε∞ is 3.69. What follows is for the undistorted crystal, and leaves out any vibration that stays imaginary with the long wave's own field. By the others, 1/ε∞ − 1/ε₀, as a mean over directions, is 0.220. The longitudinal polar modes that screen most lie between 36 and 113 meV. One mean stands for them only roughly. Of all this, only ε∞ counts as a value.", "Electrons, at the zone-boundary point k = (0.5, 0.5, 0): the conductivity mass is 1.1, and α uses ⟨√m⟩² = 1.3. Summed over the polar modes, α is 3.56, and with a mean phonon of 73 meV the length √(ħ/2mω) is 6.3 Å. The polaron is bound by 274 meV, and its mass is 3.3. With the band's anisotropy, the coupling is taken to add to the polaron's mass as α = 4.31 would in a round band. By direction and band, the masses run from about 0.61 to 3.5 or more, so one mass stands for them only roughly. None of these numbers for the electrons counts as a value, since the crystal would distort.", "Holes, at the zone-boundary point k = (0.5, 0.5, 0): the conductivity mass is 3.4, and α uses ⟨√m⟩² = 4.4. Summed over the polar modes, α is 6.55, and with a mean phonon of 73 meV the length √(ħ/2mω) is 3.5 Å. The polaron is bound by 542 meV, and its mass is 82. With the band's anisotropy, the coupling is taken to add to the polaron's mass as α = 7.66 would in a round band. By direction and band, the masses run from about 2.0 to 19 or more, so one mass stands for them only roughly. The polaron's binding and mass are unsure, since so strongly coupled a carrier may well trap itself and hop, which a large polaron's model doesn't describe. None of these numbers for the holes counts as a value, since the crystal would distort."]}, "run_times": {"this_property": ["r²SCAN DFPT Γ-point phonons, permittivity and Born charges with their ground state (16 atoms, 45 k-points, further k-points of its own for the field's response): 64 s on 4 vCPUs (AMD EPYC 9R45).", "r²SCAN single point with band energies (16 atoms, 45 k-points, bands at 189 k-points): 14 s on 16 vCPUs (Intel Xeon).", "r²SCAN single point with band energies (16 atoms, 45 k-points, bands at 6 k-points): 10 s on 4 vCPUs (Intel Xeon).", "Together these used 8.7 vCPU-minutes."]}}